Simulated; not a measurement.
{"material": "Ag(111) on Ta-ended TaN(10−12) (tungsten carbide structure)", "family": "metal films on conducting carbides and nitrides", "design": {"metal": "Ag(111)", "substrate": "theta-TaN(10-12):Ta"}, "interface": "Ag(111) on Ta-ended TaN(10−12) (tungsten carbide structure)", "metal_structure": "fcc", "model": "A clean film on a clean face, at 0 K. It is strained to a common cell with at least six of its atoms to a layer, and never to a smaller one or a multiple of that, even where the two lattices match, so it usually meets the face at many different sites. The work of adhesion is the work to part them, or twice the metal's surface energy if that is less. The contact angle follows from it by the Young–Dupré equation.", "method": "r²SCAN+rVV10 with PAW at 450 eV, in the DFT code. The learned potential PET-MAD searched for the face's reconstruction and the film's placing, and DFT relaxed the lowest that it found, with the ceramic's lower half held and the film's outer layers rigid. There is no dipole correction. Each material's crystal and surface energy, and an insulator's band edges, were calculated once beforehand, and aren't among this design's timed runs.", "check_against_measurements": {"summary": "The work of adhesion was compared with published wetting, mostly read at second hand (Samsonov 1980, Xiao 1996, Nicholas 1998, Frage 2002, and others). Nearly all is of liquid drops, whose works were divided by 0.78, the median ratio of the liquids' measured tensions to the calculated surface energies. Only six pairs on these crystals were scored, too few for a verdict. Changes between Ag, Cu, Co and Ni on TiN were 0.89 J/m² off, against 1.68 for predicting none. The one change of substrate was 2.7 J/m² off, against a single doubtful angle for Co on ZrN, so the least change is supported only for a change of metal. On TiN and TiC, Ag, Cu, Co and Sn came out 0.5 to 1.2 J/m² too high. Pairs that reacted in the laboratory or were disputed were left out, though some are allowed here, such as Co on TiC. The angle was not scored, and the height is unchecked. Those six are all on the rock salt structure. Two that were found later, Cu on Mo₂C and Ag on Ti₂SnC, were missed by 0.1 and 0.2 J/m². The second was calculated to wet fully, so its value is just twice silver's surface energy. The other structures are unchecked, as are films of Sb, Bi and compounds.", "properties": {"work of adhesion": {"bar": "missed, with an error in a change of 1.30 J/m² where at most 0.45 was allowed, on 4 independent changes where 8 were needed", "least_change_taken_as_resolved": "1.5 J/m²"}}}, "warnings": ["This face's ending names its highest atoms, or an ionic crystal's highest cation, which needn't make up its whole outer plane."], "work_of_adhesion_J_per_m2": 2.48, "work_to_part_J_per_m2": 2.69, "work_to_part_before_sides_relax_J_per_m2": 3.05, "work_to_part_by_PET_MAD_J_per_m2": 2.45, "given_back_as_sides_relax_J_per_m2": {"film": 0.25, "ceramic": 0.11}, "contact_angle_degrees": 0, "metal_surface_energy_J_per_m2": 1.24, "ceramic_surface_energy_mean_of_both_faces_J_per_m2": 3.75, "first_layer_above_highest_ceramic_atom_angstrom": 2.16, "first_layer_to_nearest_ceramic_atom": {"Ag–N": {"least_angstrom": 3.04, "mean_angstrom": 3.57, "film_atoms": 12, "film_atoms_near_the_least": 3, "near_means_within_angstrom": 0.35}, "Ag–Ta": {"least_angstrom": 2.66, "mean_angstrom": 2.87, "film_atoms": 12, "film_atoms_near_the_least": 9, "near_means_within_angstrom": 0.35}}, "in_the_top_angstrom_of_a_cell_of_the_bare_face": "1 Ta and 1 N", "area_angstrom2": 85.5, "film_principal_strains": [0.0124, -0.0217], "angle_as_laid_between_film_shortest_in_plane_bond_and_face_shortest_repeat_degrees": 30.9, "k_mesh": [4, 2, 1], "crystals": ["TaN is indexed in P-6m2, with a = 2.930 Å, c = 2.880 Å, as DFT relaxed it. It started from the Crystallography Open Database's entry 1538016, which PET-MAD relaxed first."], "structure_relaxed_by_PET_MAD": {"cell_angstrom": [[-5.214, 2.618, 0.0], [-6.573, -13.091, 0.0], [0.0, 0.0, 28.671]], "elements": ["N", "N", "N", "N", "N", "Ta", "Ta", "Ta", "Ta", "Ta", "N", "N", "N", "N", "N", "Ta", "Ta", "Ta", "Ta", "Ta", "N", "N", "N", "N", "N", "Ta", "Ta", "Ta", "Ta", "Ta", "N", "N", "N", "N", "N", "Ta", "Ta", "Ta", "Ta", "Ta", "N", "N", "N", "N", "N", "Ta", "Ta", "Ta", "Ta", "Ta", "N", "N", "N", "N", "N", "Ta", "Ta", "Ta", "Ta", "Ta", "N", "N", "N", "N", "N", "Ta", "Ta", "Ta", "Ta", "Ta", "Ag", "Ag", "Ag", "Ag", "Ag", "Ag", "Ag", "Ag", "Ag", "Ag", "Ag", "Ag", "Ag", "Ag", "Ag", "Ag", "Ag", "Ag", "Ag", "Ag", "Ag", "Ag", "Ag", "Ag", "Ag", "Ag", "Ag", "Ag", "Ag", "Ag", "Ag", "Ag", "Ag", "Ag", "Ag", "Ag", "Ag", "Ag", "Ag", "Ag", "Ag", "Ag", "Ag", "Ag", "Ag", "Ag", "Ag", "Ag"], "positions_angstrom": [[-5.092, -8.918, 5.5], [-3.777, -6.3, 5.5], [-2.462, -3.681, 5.5], [-1.148, -1.063, 5.5], [-6.406, -11.536, 5.5], [-6.61, -9.795, 6.269], [-5.296, -7.176, 6.269], [-3.981, -4.558, 6.269], [-2.666, -1.94, 6.269], [-1.351, 0.678, 6.269], [-7.166, -6.237, 6.782], [-5.852, -3.619, 6.782], [-4.537, -1.0, 6.782], [-3.222, 1.618, 6.782], [-8.481, -8.855, 6.782], [-9.085, -6.913, 7.394], [-7.77, -4.294, 7.394], [-6.456, -1.676, 7.394], [-5.141, 0.942, 7.394], [-10.4, -9.531, 7.394], [-5.872, -8.526, 8.01], [-4.557, -5.908, 8.01], [-3.243, -3.289, 8.01], [-1.928, -0.671, 8.01], [-7.187, -11.144, 8.01], [-7.811, -9.192, 8.775], [-6.497, -6.573, 8.775], [-5.182, -3.955, 8.775], [-3.867, -1.337, 8.775], [-2.552, 1.282, 8.775], [-8.435, -5.6, 9.154], [-7.12, -2.982, 9.154], [-5.805, -0.364, 9.154], [-4.491, 2.255, 9.154], [-9.749, -8.218, 9.154], [-5.166, -8.878, 10.009], [-3.854, -6.26, 10.014], [-2.538, -3.644, 10.008], [-1.223, -1.022, 10.017], [-6.483, -11.498, 10.017], [-7.102, -7.908, 10.458], [-5.788, -5.29, 10.474], [-4.474, -2.673, 10.457], [-3.154, -0.053, 10.476], [-8.415, -10.531, 10.475], [-9.061, -8.566, 11.256], [-7.747, -5.943, 11.256], [-6.434, -3.33, 11.255], [-5.116, -0.71, 11.256], [-3.804, 1.909, 11.264], [-4.489, -7.583, 11.696], [-3.172, -4.962, 11.697], [-1.857, -2.348, 11.695], [-7.121, -12.817, 11.725], [-5.799, -10.199, 11.696], [-6.451, -8.245, 12.556], [-5.139, -5.614, 12.604], [-3.813, -2.993, 12.554], [-2.512, -0.393, 12.595], [-7.758, -10.842, 12.594], [-8.352, -7.271, 12.806], [-7.055, -4.654, 12.828], [-5.73, -2.05, 12.807], [-4.435, 0.574, 12.817], [-9.68, -9.88, 12.816], [-10.213, -7.929, 13.723], [-8.937, -5.335, 13.716], [-7.626, -2.736, 13.717], [-6.316, -0.159, 13.725], [-11.533, -10.599, 13.74], [-6.507, -4.915, 15.831], [-9.098, -3.611, 16.015], [-8.894, -6.62, 16.152], [-8.585, -9.359, 15.827], [-11.398, -5.21, 15.486], [-11.407, -8.185, 16.129], [-10.865, -10.922, 16.31], [-10.774, -13.684, 15.829], [-13.737, -9.484, 15.185], [-13.39, -12.118, 16.131], [-6.585, -1.98, 16.157], [-9.202, -0.812, 15.481], [-5.684, -3.502, 18.345], [-8.333, -2.168, 18.414], [-8.111, -5.007, 18.404], [-7.862, -7.864, 18.393], [-10.744, -3.701, 18.315], [-10.55, -6.516, 18.419], [-10.269, -9.327, 18.492], [-10.023, -12.288, 18.475], [-12.964, -8.057, 18.406], [-12.678, -10.857, 18.498], [-12.462, -13.702, 18.461], [-15.115, -12.461, 18.333], [-4.955, -1.982, 20.818], [-7.562, -0.673, 20.818], [-7.354, -3.509, 20.818], [-7.146, -6.346, 20.818], [-9.961, -2.2, 20.818], [-9.753, -5.037, 20.818], [-9.545, -7.873, 20.818], [-9.337, -10.71, 20.818], [-12.152, -6.564, 20.818], [-11.944, -9.4, 20.818], [-11.736, -12.237, 20.818], [-14.344, -10.928, 20.818], [-6.416, -4.891, 23.171], [-9.023, -3.582, 23.171], [-8.815, -6.418, 23.171], [-8.607, -9.255, 23.171], [-11.422, -5.109, 23.171], [-11.214, -7.946, 23.171], [-11.006, -10.782, 23.171], [-10.798, -13.619, 23.171], [-13.613, -9.473, 23.171], [-13.405, -12.31, 23.171], [-6.624, -2.055, 23.171], [-9.231, -0.746, 23.171]]}, "structure_relaxed_by_DFT": {"cell_angstrom": [[-5.214, 2.618, 0.0], [-6.573, -13.091, 0.0], [0.0, 0.0, 28.671]], "elements": ["N", "N", "N", "N", "N", "Ta", "Ta", "Ta", "Ta", "Ta", "N", "N", "N", "N", "N", "Ta", "Ta", "Ta", "Ta", "Ta", "N", "N", "N", "N", "N", "Ta", "Ta", "Ta", "Ta", "Ta", "N", "N", "N", "N", "N", "Ta", "Ta", "Ta", "Ta", "Ta", "N", "N", "N", "N", "N", "Ta", "Ta", "Ta", "Ta", "Ta", "N", "N", "N", "N", "N", "Ta", "Ta", "Ta", "Ta", "Ta", "N", "N", "N", "N", "N", "Ta", "Ta", "Ta", "Ta", "Ta", "Ag", "Ag", "Ag", "Ag", "Ag", "Ag", "Ag", "Ag", "Ag", "Ag", "Ag", "Ag", "Ag", "Ag", "Ag", "Ag", "Ag", "Ag", "Ag", "Ag", "Ag", "Ag", "Ag", "Ag", "Ag", "Ag", "Ag", "Ag", "Ag", "Ag", "Ag", "Ag", "Ag", "Ag", "Ag", "Ag", "Ag", "Ag", "Ag", "Ag", "Ag", "Ag", "Ag", "Ag", "Ag", "Ag", "Ag", "Ag"], "positions_angstrom": [[-5.092, -8.918, 5.5], [-3.777, -6.3, 5.5], [-2.462, -3.681, 5.5], [-1.148, -1.063, 5.5], [-6.406, -11.536, 5.5], [-6.61, -9.795, 6.269], [-5.296, -7.176, 6.269], [-3.981, -4.558, 6.269], [-2.666, -1.94, 6.269], [-1.351, 0.678, 6.269], [-7.166, -6.237, 6.782], [-5.852, -3.619, 6.782], [-4.537, -1.0, 6.782], [-3.222, 1.618, 6.782], [-8.481, -8.855, 6.782], [-9.085, -6.913, 7.394], [-7.77, -4.294, 7.394], [-6.456, -1.676, 7.394], [-5.141, 0.942, 7.394], [-10.4, -9.531, 7.394], [-5.872, -8.526, 8.01], [-4.557, -5.908, 8.01], [-3.243, -3.289, 8.01], [-1.928, -0.671, 8.01], [-7.187, -11.144, 8.01], [-7.811, -9.192, 8.775], [-6.497, -6.573, 8.775], [-5.182, -3.955, 8.775], [-3.867, -1.337, 8.775], [-2.552, 1.282, 8.775], [-8.435, -5.6, 9.154], [-7.12, -2.982, 9.154], [-5.805, -0.364, 9.154], [-4.491, 2.255, 9.154], [-9.749, -8.218, 9.154], [-5.163, -8.882, 10.001], [-3.851, -6.263, 10.009], [-2.534, -3.646, 10.002], [-1.221, -1.026, 10.01], [-6.48, -11.5, 10.01], [-7.099, -7.911, 10.445], [-5.782, -5.293, 10.459], [-4.469, -2.673, 10.445], [-3.154, -0.057, 10.458], [-8.412, -10.529, 10.458], [-9.058, -8.566, 11.233], [-7.739, -5.947, 11.233], [-6.426, -3.333, 11.233], [-5.114, -0.711, 11.233], [-3.797, 1.906, 11.24], [-4.484, -7.584, 11.695], [-3.169, -4.966, 11.696], [-1.849, -2.355, 11.692], [-7.117, -12.819, 11.718], [-5.79, -10.202, 11.691], [-6.449, -8.246, 12.559], [-5.136, -5.617, 12.598], [-3.812, -2.995, 12.56], [-2.512, -0.394, 12.594], [-7.759, -10.842, 12.595], [-8.365, -7.262, 12.786], [-7.066, -4.65, 12.81], [-5.746, -2.045, 12.787], [-4.44, 0.582, 12.805], [-9.692, -9.879, 12.804], [-10.206, -7.927, 13.692], [-8.943, -5.338, 13.684], [-7.631, -2.738, 13.684], [-6.312, -0.17, 13.694], [-11.545, -10.593, 13.695], [-6.525, -4.929, 15.793], [-9.125, -3.616, 15.967], [-8.925, -6.613, 16.099], [-8.672, -9.368, 15.881], [-11.44, -5.239, 15.49], [-11.45, -8.163, 16.069], [-10.965, -10.911, 16.271], [-10.834, -13.655, 15.875], [-13.778, -9.484, 15.18], [-13.471, -12.134, 16.074], [-6.623, -1.986, 16.104], [-9.229, -0.797, 15.479], [-5.705, -3.511, 18.266], [-8.347, -2.182, 18.34], [-8.121, -5.012, 18.313], [-7.871, -7.865, 18.315], [-10.755, -3.708, 18.249], [-10.561, -6.52, 18.336], [-10.276, -9.33, 18.406], [-10.039, -12.29, 18.384], [-12.97, -8.071, 18.346], [-12.706, -10.871, 18.427], [-12.483, -13.709, 18.385], [-15.141, -12.477, 18.282], [-4.943, -1.968, 20.7], [-7.55, -0.659, 20.7], [-7.342, -3.495, 20.7], [-7.134, -6.332, 20.7], [-9.95, -2.186, 20.7], [-9.742, -5.022, 20.7], [-9.534, -7.859, 20.7], [-9.326, -10.695, 20.7], [-12.141, -6.55, 20.7], [-11.933, -9.386, 20.7], [-11.725, -12.223, 20.7], [-14.332, -10.914, 20.7], [-6.404, -4.877, 23.052], [-9.011, -3.568, 23.052], [-8.803, -6.404, 23.052], [-8.595, -9.241, 23.052], [-11.41, -5.095, 23.052], [-11.202, -7.932, 23.052], [-10.994, -10.768, 23.052], [-10.786, -13.605, 23.052], [-13.602, -9.459, 23.052], [-13.394, -12.295, 23.052], [-6.612, -2.041, 23.052], [-9.219, -0.731, 23.052]]}, "work_of_adhesion_is_capped": "The calculated work to part is larger than the metal's own work of cohesion, so the work of adhesion is the latter. The work to part is the interface's, and a margin of under about 0.1 J/m² doesn't settle which would break first.", "run_times": ["search of a film's placings with PET-MAD (118 atoms): 85 s on 16 vCPUs (AMD EPYC).", "r²SCAN+rVV10 relaxation of a slab, 5 runs (48 to 118 atoms): 81 to 470 s each on 16 vCPUs (AMD EPYC, Intel Xeon)."]}